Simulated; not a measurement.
{"formula": "Li6Co2OF11", "space_group": "P1", "property": "magnetic ground state among collinear orders", "method": {"name": "r²SCAN+U (U = 2.3 eV on Co)", "program": "dft", "known_error": "On oxides and halides with a U in our tests, it told rightly whether a magnet has a net moment or is an antiferromagnet in 158 of 184, missed measured ordered moments by 0.3 μB on average, and gave an order to 10 of 11 that really have none. Its competing phases and elements may have used any of our builds. Put on one zero, their energies agreed within 0.13 meV per atom in nine of ten, but about one magnetic run in fifty ended in another state."}, "notes": ["The moments are spins alone, and a site's is that within a sphere whose radius is about 0.4 of its atom's shortest bond.", "A label such as Co1 counts that element's sites, in the structure's order.", "In our tests on five chlorides and bromides, the gap in r²SCAN with a U was up to 1.5 eV too narrow. We have tested no fluoride, whose gap may be several eV too narrow."], "caution": "Some of these results are doubtful; see the notes after them.", "values": {"magnetic_order": "ferrimagnetic", "kind_of_order_is_decided_in_this_method": false, "net_moment_μB_per_formula_unit": 1.0, "magnetisation_T": 0.058, "site_moments_μB": {"Co1": -2.12, "Co2": 3.08, "O": -0.23, "F2": 0.15, "F3": 0.09, "F4": -0.03, "F6": -0.05, "F8": 0.08, "F9": 0.13, "F10": 0.1, "F11": -0.05}, "list_of_orders": [{"order": "the ground state's order (spins opposed in all of the Co1–Co2 pairs at 3.42 Å, none of the Co1–Co1 pairs at 5.06 Å, all of the Co1–Co2 pairs at 5.36 Å and all at 5.44 Å)", "energy_meV_per_magnetic_atom": -22}, {"order": "spins opposed in all of the Co1–Co2 pairs at 3.42 Å, none of the Co1–Co1 pairs at 5.06 Å, all of the Co1–Co2 pairs at 5.36 Å and none at 5.44 Å", "energy_meV_per_magnetic_atom": -22}, {"order": "spins opposed in all of the Co1–Co2 pairs at 3.42 Å, none of the Co1–Co1 pairs at 5.06 Å, none of the Co1–Co2 pairs at 5.36 Å and none at 5.44 Å", "energy_meV_per_magnetic_atom": -22}, {"order": "parallel spins", "energy_meV_per_magnetic_atom": 0}]}, "structure": {"cell": {"a": 5.069, "b": 5.681, "c": 8.241, "alpha": 71.4, "beta": 88.36, "gamma": 63.91}, "sites": [["Li", "1a", 0, 0, 0], ["Li", "1a", 0.0425, 0.9042, 0.6315], ["Li", "1a", 0.3082, 0.4315, 0.0245], ["Li", "1a", 0.6534, 0.0041, 0.2939], ["Li", "1a", 0.726, 0.4954, 0.6047], ["Li", "1a", 0.7973, 0.4346, 0.2152], ["Co", "1a", 0.2806, 0.4182, 0.4217], ["Co", "1a", 0.5377, 0.9545, 0.8184], ["O", "1a", 0.253, 0.1935, 0.5963], ["F", "1a", 0.2399, 0.2288, 0.2729], ["F", "1a", 0.2732, 0.1732, 0.9317], ["F", "1a", 0.3055, 0.75, 0.8562], ["F", "1a", 0.3053, 0.6573, 0.2205], ["F", "1a", 0.3185, 0.6474, 0.5342], ["F", "1a", 0.714, 0.1977, 0.4352], ["F", "1a", 0.7222, 0.2225, 0.104], ["F", "1a", 0.764, 0.1624, 0.7692], ["F", "1a", 0.7857, 0.7292, 0.7005], ["F", "1a", 0.8231, 0.7189, 0.0227], ["F", "1a", 0.8454, 0.6314, 0.3808]], "relaxed_in": "r²SCAN+U (U = 2.3 eV on Co)", "starting_structure": "a calculated one from the Alexandria database"}, "ground_state": {"method": "r²SCAN+U", "program": "dft", "energy_above_hull_meV_per_atom": 90}, "notes_on_the_results": {"notes": ["By their coarse meshes of k-points, the list's energies can be several meV off.", "Another structure of this formula, one from the Materials Project in space group C2, lies 9 meV per atom below the crystal.", "The magnetic order is undecided, since the lowest states are too close to rank with confidence. One of them has opposed spins and no net moment, and the values are for another. Spins are opposed in all of the Co1–Co2 pairs at 3.32 Å.", "This is the lowest state found from 17 collinear starts. The list's distances and energies, per Co, are from rougher runs with fewer k-points, on the structure relaxed from parallel spins. With the two compared states relaxed and with the full k-points, this state lies 35 meV per Co below parallel spins. The list leaves out further states, from −22 up.", "The electrons with a U may settle in several states, and this is the lowest that a search found in this cell."]}}